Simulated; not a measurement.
{"formula": "Tl2HgSiSe4", "space_group": "I-42m", "property": "spin–orbit splittings at the band edges", "method": {"name": "r²SCAN with spin–orbit coupling", "program": "dft", "known_error": "In our tests on 11 semiconductors with no atom heavier than tellurium, r²SCAN's split-off energies were typically 5% under the measured ones (in Carrier and Wei, arXiv:cond-mat/0403409), while its gaps are usually too narrow, and its spin splittings have had only one test against measurement (Sakano et al., arXiv:1205.3005)."}, "notes": ["The bands, and so the gap, were made self-consistent with spin–orbit coupling, with no atom moved.", "Coordinates of k are in the reciprocal axes of the conventional cell.", "The remaining notes are on the crystal's structure and ground state.", "Without spin–orbit coupling, a narrow gap in r²SCAN+rVV10 of a compound of Sb, Te, Hg or Tl can be too wide as well as too narrow.", "With spin–orbit coupling a gap in r²SCAN+rVV10 is usually too narrow, so it needn't be nearer the real one than the gap without."], "values": {"r²SCAN_gap_without_the_coupling_eV": 1.14, "r²SCAN_gap_with_the_coupling_eV": 0.91, "valence_top_at": "zone-boundary point k = (1, 0, 0)", "conduction_bottom_at": "zone-boundary point k = (1, 0, 0)", "valence_spin_splitting_meV": 0, "valence_spin_splitting_coefficient_α_eV_Å": "under 0.05", "conduction_spin_splitting_meV": 0, "conduction_spin_splitting_coefficient_α_eV_Å": 0.09}, "structure": {"cell": {"a": 7.969, "c": 6.744}, "sites": [["Tl", "4c", 0, 0.5, 0], ["Hg", "2a", 0, 0, 0], ["Si", "2b", 0, 0, 0.5], ["Se", "8i", 0.1627, 0.1627, 0.294]], "relaxed_in": "r²SCAN+rVV10", "starting_structure": "a calculated one from the Materials Project"}, "ground_state": {"method": "r²SCAN+rVV10", "program": "dft", "energy_above_hull_meV_per_atom": 0, "magnetic_order": "none"}, "notes_on_the_results": {"notes": ["Without the coupling, neither edge is a threefold level that lies clear of the other bands, so no split-off energy is given.", "Spins at the valence edge: the band's two branches lie within 1 meV of each other. Near the zone-boundary point k = (1, 0, 0) they have no splitting that is linear in k, or one with a coefficient under 0.05 eV Å.", "Spins at the conduction edge: the band's two branches lie within 1 meV of each other. Near the zone-boundary point k = (1, 0, 0) they part by 2αk, with a linear coefficient α of 0.09 eV Å across [0 0 1] and next to nothing along it. The spins turn the opposite way to k as k goes round the point, in Dresselhaus's pattern. Their component along any one axis makes up at most 50% of their squared length, with each direction of k weighted by its splitting squared. Rashba's pattern makes up 0% of the spins' squared length, with the same weights."]}, "run_times": {"this_property": ["r²SCAN single point, 2 runs (8 atoms): 7 s (45 k-points) and 18 s (192 k-points) on 4 vCPUs (AMD EPYC).", "r²SCAN single point with band energies, 2 runs (8 atoms, 45 k-points): 10 s (bands at 10 k-points) and 16 s (bands at 36 k-points) on 4 vCPUs (AMD EPYC).", "r²SCAN+SOC single point with band energies (8 atoms, 45 k-points, with a search for the band edges over many further k-points): 31 s on 16 vCPUs (AMD EPYC).", "Together these used 12 vCPU-minutes."]}}